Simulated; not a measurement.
{"formula": "Ag2Ga10Sn", "space_group": "Fmmm", "property": "relaxed structure and formation energy", "method": {"name": "r²SCAN", "program": "dft", "known_error": "On alloys and other crystals with few anions or none in our tests, it missed measured formation enthalpies by 0.05 eV per atom and volumes by 1.5% on average. Its competing phases and elements may have used any of our builds. Put on one zero, their energies agreed within 0.13 meV per atom in nine of ten, but about one magnetic run in fifty ended in another state."}, "notes": ["The values with spin–orbit coupling rest on a further run, with no atom moved. All the others leave it out.", "The hull is built from a list of measured and predicted phases of these elements, in the same method. Most of those were relaxed by a learned potential and then loosely by DFT, which in a few left the potential's cell as it was.", "In our tests the cohesive energies of 22 transition metals missed by 0.4 eV per atom on average, and a compound carries its elements' errors in proportion.", "The states at the Fermi level are averaged over about 0.1 eV.", "A label such as Ga1 counts that element's sites, in the structure's order.", "The formation energy is relative to fcc Ag, α-Ga and grey Sn.", "Our list of phases has no other structure of this formula, so none was compared.", "r²SCAN puts grey tin, the reference for Sn, about 0.1 eV per atom too far below white tin, the metal (against the real difference in Mehl et al., arXiv:2010.07168). So a metal's formation energy can be about 0.1 eV too high for each Sn atom, as our fit to measured intermetallics also finds, with a wide scatter. That changes its energy above the hull only where elemental Sn is a competing phase."], "caution": "Some of these results are doubtful; see the notes after them.", "structure": {"cell": {"a": 5.349, "b": 11.727, "c": 15.888}, "sites": [["Ag", "8e", 0.25, 0.25, 0], ["Ga", "8d", 0.25, 0, 0.25], ["Ga", "16m", 0, 0.1082, 0.3933], ["Ga", "16m", 0, 0.1806, 0.1747], ["Sn", "4a", 0, 0, 0]], "relaxed_in": "r²SCAN", "before_relaxation": {"source": "a calculated one from the Alexandria database", "space_group": "Fmmm", "cell": {"a": 5.748, "b": 13.315, "c": 13.38}, "sites": [["Ag", "8e", 0.25, 0.25, 0], ["Ga", "8d", 0.25, 0, 0.25], ["Ga", "16m", 0, 0.105, 0.394], ["Ga", "16m", 0, 0.1743, 0.1779], ["Sn", "4a", 0, 0, 0]]}}, "values": {"formation_energy_eV_per_atom": 0.169, "energy_above_hull_meV_per_atom": 172, "cohesive_energy_eV_per_atom": 2.71, "band_gap_eV": 0.0, "states_at_fermi_level_per_eV_per_atom": 0.34, "unenhanced_sommerfeld_coefficient_mJ_per_K2_per_mol_of_atoms": 0.8, "density_g_per_cm3": 6.88, "volume_Å3_per_atom": 19.16, "magnetic_order": "none", "formation_energy_with_spin_orbit_eV_per_atom": 0.17, "band_gap_with_spin_orbit_eV": 0.0, "states_at_fermi_level_with_spin_orbit_per_eV_per_atom": 0.34, "dimensions_of_bonding": 3, "is_polar": false, "nearest_neighbours_Å": {"Ga–Ga": 2.54, "Ag–Ag": 2.67, "Ag–Sn": 3.22}, "neighbours": {"Ag": "2 Ag at 2.67 Å, 8 Ga (4 at 2.73 and 4 at 3.19 Å) and 2 Sn at 3.22 Å [distorted icosahedron]", "Ga1": "10 Ga (2 at 2.67, 4 at 2.78 and 4 at 2.93 Å)", "Ga2": "6 Ga at 2.54 to 3.01 Å, 2 Ag at 2.73 Å and 2 Sn at 3.41 Å [1 more Ga at 3.39 Å]", "Ga3": "8 Ga at 2.70 to 3.13 Å, 2 Ag at 3.19 Å and 1 Sn at 3.49 Å", "Sn": "4 Ag at 3.22 Å and 12 Ga (8 at 3.41 and 4 at 3.49 Å)"}, "lowest_mixture_of_other_formulas": [{"formula": "Ga", "share_of_atoms": 0.718}, {"formula": "Ag3Ga", "space_group": "R3", "share_of_atoms": 0.205, "formation_energy_eV_per_atom": -0.014, "structure_is_by_analogy": true}, {"formula": "Sn", "share_of_atoms": 0.077}], "energy_above_that_mixture_meV_per_atom": 172}, "notes_on_the_results": {"notes": ["DFT reaches this structure both by itself and after a learned potential has taken the relaxation's first steps. No distortion of lower symmetry was looked for, except any that an order of spins or orbitals brings, so the crystal may be unstable against one.", "The crystal's relaxation moved far from the starting structure.", "No moments survive from a start with parallel spins."]}, "run_times": {"relaxation_and_ground_state": ["The learned potential PET-MAD, first guess at the structure, which DFT may not use (13 atoms): 14 s on 4 vCPUs (AMD EPYC).", "r²SCAN single point, 4 runs (13 atoms): from 10 s (160 k-points, light settings) to 22 s (45 k-points, spin-polarised) on 4 vCPUs (Intel Xeon), summing to 68 s.", "r²SCAN single point, 3 runs (13 atoms): from 6 s (160 k-points, spin-polarised, light settings) to 8 s (375 k-points) on 16 vCPUs (AMD EPYC), summing to 21 s.", "r²SCAN relaxation, 5 runs (13 atoms): from 10 s (75 k-points, 9 steps) to 32 s (480 k-points, 13 steps) on 16 vCPUs (AMD EPYC), summing to 96 s.", "r²SCAN relaxation, 2 runs (13 atoms, 60 k-points): 24 s (6 steps) and 45 s (11 steps) on 4 vCPUs (Intel Xeon).", "r²SCAN single point with band energies (13 atoms, 192 k-points, bands at 160 k-points): 10 s on 16 vCPUs (AMD EPYC).", "r²SCAN single point with density of states (13 atoms, 81 k-points, 648-point k-mesh for the density of states): 9 s on 16 vCPUs (AMD EPYC).", "r²SCAN+SOC single point with density of states (13 atoms, 81 k-points, 648-point k-mesh for the density of states): 98 s on 16 vCPUs (Intel Xeon).", "Together these used 72 vCPU-minutes."]}}